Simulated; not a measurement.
{"formula": "LiLa2NbO6", "space_group": "P2_1/c", "property": "Bader charges", "method": {"name": "r²SCAN, with Bader's analysis of the density", "program": "our DFT code", "known_error": "In our tests on over 100 crystals, our DFT code's and VASP's mean charges of an element differed by 0.01 e in the median, and by about 0.3 e at most, in perchlorates, where our DFT code's match a calculation with all the electrons."}, "notes": ["A Bader charge is not an oxidation state: in a salt it's usually smaller, and in an alloy it also counts how the atoms share the space.", "Our own script averages the atoms' charges, and gives any maximum of the density on a bond between two like atoms of a non-metal or metalloid to those atoms.", "The remaining notes are on the crystal's structure and ground state.", "In a wide-gap oxide of Ti, V, Nb, Ta, Mo or W, the gap in r²SCAN is typically 0 to 15% below the measured edge of absorption, by our tests."], "values": {"mean_charges_e": {"Li": 0.91, "La": 2.16, "Nb": 2.8, "O": -1.34}, "mean_basin_volumes_Å3": {"Li": 3.1, "La": 17.9, "Nb": 8.6, "O": 13.6}}, "structure": {"cell": {"a": 5.62, "b": 5.776, "c": 9.712, "beta": 125.07}, "sites": [["Li", "2a", 0, 0, 0], ["La", "4e", 0.238, 0.0509, 0.7482], ["Nb", "2d", 0.5, 0, 0.5], ["O", "4e", 0.1677, 0.1901, 0.454], ["O", "4e", 0.2603, 0.7156, 0.4482], ["O", "4e", 0.3531, 0.0311, 0.2596]], "relaxed_in": "r²SCAN", "starting_structure": "a calculated one from the Open Quantum Materials Database"}, "ground_state": {"method": "r²SCAN", "program": "our DFT code", "energy_above_hull_meV_per_atom": 5, "magnetic_order": "none"}, "run_times": {"this_property": ["Our DFT code, r²SCAN single point with Bader charges (20 atoms, 150 k-points): 17 s on 16 vCPUs (AMD EPYC)."]}}